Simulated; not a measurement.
{"material": "amorphous Al₀.₅Hf₀.₅O₁.₀₇N₀.₄₆ on GaN", "family": "amorphous insulators on GaN and silicon carbide", "design": {"channel": "GaN", "host": "Al", "guest": "Hf", "share": 0.5, "nitrogen": 0.3}, "what": "one periodic stack of amorphous Al₀.₅Hf₀.₅O₁.₀₇N₀.₄₆ and GaN(0001), with two interfaces", "formula": "Al24Ga120Hf24H18N144O57", "method": "Quenched from the melt with the learned potential PET-MAD, and partly relaxed in r²SCAN with the channel's inner planes held. The barriers use this stack's line-up, HSE06 edges for the channel, and dielectric-dependent PBE0 edges for the vibrating glass. The channel is two mirrored halves, whose backs are capped with hydrogen and face each other across a gap.", "check_against_measurements": {"summary": "Barriers for holes were compared with 18 photoemission values from three groups, mostly of simple oxides on GaN. A change of insulator within one group's values was 0.63 eV off, against 1.03 eV for predicting no change, but among the metal oxides alone it was hardly better than predicting no change. Barriers for electrons failed the same check (1.6 eV off, no better than no change), and oxynitrides, the interface's own dipole and the other properties are unchecked.", "properties": {"barrier for holes": {"bar": "missed, with an error in a change of 0.63 eV, where 0.5 was allowed and predicting no change gives 1.03", "least_change_taken_as_resolved": "0.65 eV"}}, "failed": {"barrier for electrons": "an error in a change of 1.63 eV, against a bar of 0.50 and 1.60 for predicting no change"}}, "known_limit": "Against 12 measured cases on GaN and SiC, ten of this method's conduction edges were within about 0.8 eV, as often high as low. MgO's was about 3 eV too low, and that of an oxide of Al and Ti 1.5 eV too high. So a change in the barrier for electrons between insulators was no better than predicting none.", "caveats": ["By our own rule, a cell is partly crystallised if its cations' strongest Bragg peak is over half a perfect crystal's. Glassy ones have 0.15 to 0.4 of it, and some lie between.", "The hybrid's gaps of these glasses can miss those of real films by about 2 eV either way. Silica's is 9.9 eV against a measured 8.9 (Afanas'ev and Stesmans, 2000), and MgO's barriers on GaN are 2.3 eV for holes and 0.1 for electrons, against a measured 1.2 and 2.8 (Supardan and colleagues, 2019)."], "against_photoemission": "This very pair wasn't compared. In the check's Al₂O₃ on GaN, the insulator's conduction edge over the channel's valence edge is 0.13 eV above the median of 3 series of measurements (whose values span 0.8 eV), and the barrier for holes is within 0.1 eV of the median of 2 series of measurements (whose values span 0.8 eV). In the check's Al₀.₆₄Ti₀.₃₆O₁.₆₈ on GaN, the insulator's conduction edge over the channel's valence edge is 1.55 eV above one group's measured value, and the barrier for holes is 0.66 eV above one group's measured value. In the check's HfO₂ on GaN, the barrier for holes is 0.31 eV above the median of 2 series of measurements (whose values span 1.3 eV). Nitrogen moves the valence edge, and this design may miss by another amount.", "quench_ps": 13.8, "partly_crystallised": false, "strongest_bragg_peak_of_the_cations": 0.29, "barriers_ev": {"electrons": 2.027, "holes": -0.41}, "r2scan_gap_at_one_k_point_ev": 1.256, "largest_force_left_ev_angstrom": 0.106, "structure_from_learned_potential": {"lattice_angstrom": [[9.567, 5.524, 0.0], [-9.567, 5.524, 0.0], [0.0, 0.0, 46.23]], "sites_fractional": [["Ga", 0.9996, 0.504, 0.6083], ["Ga", 0.17, 0.8342, 0.6057], ["Ga", 0.0009, 0.0035, 0.6039], ["Ga", 0.1672, 0.3297, 0.6081], ["Ga", 0.329, 0.6626, 0.6111], ["Ga", 0.3285, 0.1619, 0.6056], ["Ga", 0.4965, 0.5014, 0.6068], ["Ga", 0.6621, 0.8353, 0.6067], ["Ga", 0.4986, 0.0006, 0.6066], ["Ga", 0.6649, 0.3367, 0.5999], ["Ga", 0.8306, 0.6736, 0.6031], ["Ga", 0.8371, 0.1737, 0.6089], ["N", 0.1678, 0.6668, 0.5932], ["N", 0.3355, 0.9995, 0.592], ["N", 0.1674, 0.1673, 0.5912], ["N", 0.3295, 0.4996, 0.5931], ["N", 0.4947, 0.8323, 0.5943], ["N", 0.4962, 0.3322, 0.593], ["N", 0.6613, 0.669, 0.5923], ["N", 0.8298, 0.004, 0.5936], ["N", 0.6679, 0.1688, 0.5942], ["N", 0.8314, 0.5037, 0.5925], ["N", 0.0038, 0.8364, 0.5917], ["N", 0.0004, 0.3366, 0.5942], ["Ga", 0.1679, 0.6665, 0.5512], ["Ga", 0.3333, 0.9995, 0.5501], ["Ga", 0.1669, 0.1677, 0.5498], ["Ga", 0.3318, 0.5003, 0.5514], ["Ga", 0.4979, 0.8316, 0.5514], ["Ga", 0.4977, 0.3333, 0.5499], ["Ga", 0.6649, 0.6668, 0.5502], ["Ga", 0.8325, 0.0006, 0.5508], ["Ga", 0.6672, 0.1651, 0.5502], ["Ga", 0.8355, 0.5017, 0.5497], ["Ga", 0.0019, 0.8345, 0.5498], ["Ga", 0.0008, 0.3339, 0.5515], ["N", 0.0, 0.5, 0.5369], ["N", 0.1667, 0.8333, 0.5369], ["N", 0.0, 0.0, 0.5369], ["N", 0.1667, 0.3333, 0.5369], ["N", 0.3333, 0.6667, 0.5369], ["N", 0.3333, 0.1667, 0.5369], ["N", 0.5, 0.5, 0.5369], ["N", 0.6667, 0.8333, 0.5369], ["N", 0.5, 0.0, 0.5369], ["N", 0.6667, 0.3333, 0.5369], ["N", 0.8333, 0.6667, 0.5369], ["N", 0.8333, 0.1667, 0.5369], ["Ga", 0.0, 0.5, 0.4945], ["Ga", 0.1667, 0.8333, 0.4945], ["Ga", 0.0, 0.0, 0.4945], ["Ga", 0.1667, 0.3333, 0.4945], ["Ga", 0.3333, 0.6667, 0.4945], ["Ga", 0.3333, 0.1667, 0.4945], ["Ga", 0.5, 0.5, 0.4945], ["Ga", 0.6667, 0.8333, 0.4945], ["Ga", 0.5, 0.0, 0.4945], ["Ga", 0.6667, 0.3333, 0.4945], ["Ga", 0.8333, 0.6667, 0.4945], ["Ga", 0.8333, 0.1667, 0.4945], ["N", 0.1667, 0.6667, 0.4807], ["N", 0.3333, 1.0, 0.4807], ["N", 0.1667, 0.1667, 0.4807], ["N", 0.3333, 0.5, 0.4807], ["N", 0.5, 0.8333, 0.4807], ["N", 0.5, 0.3333, 0.4807], ["N", 0.6667, 0.6667, 0.4807], ["N", 0.8333, 1.0, 0.4807], ["N", 0.6667, 0.1667, 0.4807], ["N", 0.8333, 0.5, 0.4807], ["N", 0.0, 0.8333, 0.4807], ["N", 1.0, 0.3333, 0.4807], ["Ga", 0.1667, 0.6667, 0.4384], ["Ga", 0.3333, 1.0, 0.4384], ["Ga", 0.1667, 0.1667, 0.4384], ["Ga", 0.3333, 0.5, 0.4384], ["Ga", 0.5, 0.8333, 0.4384], ["Ga", 0.5, 0.3333, 0.4384], ["Ga", 0.6667, 0.6667, 0.4384], ["Ga", 0.8333, 1.0, 0.4384], ["Ga", 0.6667, 0.1667, 0.4384], ["Ga", 0.8333, 0.5, 0.4384], ["Ga", 0.0, 0.8333, 0.4384], ["Ga", 1.0, 0.3333, 0.4384], ["N", 0.0, 0.5, 0.4245], ["N", 0.1667, 0.8333, 0.4245], ["N", 0.0, 0.0, 0.4245], ["N", 0.1667, 0.3333, 0.4245], ["N", 0.3333, 0.6667, 0.4245], ["N", 0.3333, 0.1667, 0.4245], ["N", 0.5, 0.5, 0.4245], ["N", 0.6667, 0.8333, 0.4245], ["N", 0.5, 0.0, 0.4245], ["N", 0.6667, 0.3333, 0.4245], ["N", 0.8333, 0.6667, 0.4245], ["N", 0.8333, 0.1667, 0.4245], ["Ga", 0.0, 0.5, 0.3822], ["Ga", 0.1667, 0.8333, 0.3822], ["Ga", 0.0, 0.0, 0.3822], ["Ga", 0.1667, 0.3333, 0.3822], ["Ga", 0.3333, 0.6667, 0.3822], ["Ga", 0.3333, 0.1667, 0.3822], ["Ga", 0.5, 0.5, 0.3822], ["Ga", 0.6667, 0.8333, 0.3822], ["Ga", 0.5, 0.0, 0.3822], ["Ga", 0.6667, 0.3333, 0.3822], ["Ga", 0.8333, 0.6667, 0.3822], ["Ga", 0.8333, 0.1667, 0.3822], ["N", 0.1667, 0.6667, 0.3683], ["N", 0.3333, 1.0, 0.3683], ["N", 0.1667, 0.1667, 0.3683], ["N", 0.3333, 0.5, 0.3683], ["N", 0.5, 0.8333, 0.3683], ["N", 0.5, 0.3333, 0.3683], ["N", 0.6667, 0.6667, 0.3683], ["N", 0.8333, 1.0, 0.3683], ["N", 0.6667, 0.1667, 0.3683], ["N", 0.8333, 0.5, 0.3683], ["N", 0.0, 0.8333, 0.3683], ["N", 1.0, 0.3333, 0.3683], ["H", 0.3333, 1.0, 0.3463], ["H", 0.1667, 0.1667, 0.3463], ["H", 0.3333, 0.5, 0.3463], ["H", 0.5, 0.8333, 0.3463], ["H", 0.6667, 0.6667, 0.3463], ["H", 0.6667, 0.1667, 0.3463], ["H", 0.8333, 0.5, 0.3463], ["H", 0.0, 0.8333, 0.3463], ["H", 1.0, 0.3333, 0.3463], ["Ga", 0.0023, 0.5001, 0.9987], ["Ga", 0.1752, 0.8393, 0.9999], ["Ga", 0.0079, 0.007, 0.9997], ["Ga", 0.1703, 0.3414, 0.0004], ["Ga", 0.3413, 0.6723, 0.0016], ["Ga", 0.336, 0.1676, 0.0029], ["Ga", 0.5053, 0.502, 0.9962], ["Ga", 0.6762, 0.8423, 0.9969], ["Ga", 0.5046, 0.0001, 0.0025], ["Ga", 0.6717, 0.3366, 0.0069], ["Ga", 0.838, 0.6729, 0.9987], ["Ga", 0.8424, 0.1691, 0.9979], ["N", 0.1691, 0.6683, 0.0128], ["N", 0.3392, 0.0029, 0.0154], ["N", 0.1707, 0.1728, 0.0145], ["N", 0.3411, 0.5038, 0.0137], ["N", 0.5094, 0.8366, 0.0148], ["N", 0.5046, 0.3374, 0.0138], ["N", 0.6699, 0.6704, 0.012], ["N", 0.8403, 0.004, 0.0134], ["N", 0.6749, 0.1701, 0.0131], ["N", 0.8379, 0.5062, 0.0132], ["N", 0.0057, 0.8382, 0.013], ["N", 0.0017, 0.3357, 0.0143], ["Ga", 0.1669, 0.6667, 0.0558], ["Ga", 0.3335, 0.9997, 0.0571], ["Ga", 0.1659, 0.1673, 0.0565], ["Ga", 0.3347, 0.5002, 0.0559], ["Ga", 0.5019, 0.8329, 0.0565], ["Ga", 0.4994, 0.3349, 0.0569], ["Ga", 0.6666, 0.6675, 0.0548], ["Ga", 0.8337, 0.9999, 0.0556], ["Ga", 0.6685, 0.1658, 0.0568], ["Ga", 0.8362, 0.5032, 0.0566], ["Ga", 0.0007, 0.8343, 0.0557], ["Ga", 0.0, 0.3332, 0.0561], ["N", 0.0, 0.5, 0.07], ["N", 0.1667, 0.8333, 0.07], ["N", 0.0, 0.0, 0.07], ["N", 0.1667, 0.3333, 0.07], ["N", 0.3333, 0.6667, 0.07], ["N", 0.3333, 0.1667, 0.07], ["N", 0.5, 0.5, 0.07], ["N", 0.6667, 0.8333, 0.07], ["N", 0.5, 0.0, 0.07], ["N", 0.6667, 0.3333, 0.07], ["N", 0.8333, 0.6667, 0.07], ["N", 0.8333, 0.1667, 0.07], ["Ga", 0.0, 0.5, 0.1124], ["Ga", 0.1667, 0.8333, 0.1124], ["Ga", 0.0, 0.0, 0.1124], ["Ga", 0.1667, 0.3333, 0.1124], ["Ga", 0.3333, 0.6667, 0.1124], ["Ga", 0.3333, 0.1667, 0.1124], ["Ga", 0.5, 0.5, 0.1124], ["Ga", 0.6667, 0.8333, 0.1124], ["Ga", 0.5, 0.0, 0.1124], ["Ga", 0.6667, 0.3333, 0.1124], ["Ga", 0.8333, 0.6667, 0.1124], ["Ga", 0.8333, 0.1667, 0.1124], ["N", 0.1667, 0.6667, 0.1262], ["N", 0.3333, 1.0, 0.1262], ["N", 0.1667, 0.1667, 0.1262], ["N", 0.3333, 0.5, 0.1262], ["N", 0.5, 0.8333, 0.1262], ["N", 0.5, 0.3333, 0.1262], ["N", 0.6667, 0.6667, 0.1262], ["N", 0.8333, 1.0, 0.1262], ["N", 0.6667, 0.1667, 0.1262], ["N", 0.8333, 0.5, 0.1262], ["N", 0.0, 0.8333, 0.1262], ["N", 1.0, 0.3333, 0.1262], ["Ga", 0.1667, 0.6667, 0.1685], ["Ga", 0.3333, 1.0, 0.1685], ["Ga", 0.1667, 0.1667, 0.1685], ["Ga", 0.3333, 0.5, 0.1685], ["Ga", 0.5, 0.8333, 0.1685], ["Ga", 0.5, 0.3333, 0.1685], ["Ga", 0.6667, 0.6667, 0.1685], ["Ga", 0.8333, 1.0, 0.1685], ["Ga", 0.6667, 0.1667, 0.1685], ["Ga", 0.8333, 0.5, 0.1685], ["Ga", 0.0, 0.8333, 0.1685], ["Ga", 1.0, 0.3333, 0.1685], ["N", 0.0, 0.5, 0.1824], ["N", 0.1667, 0.8333, 0.1824], ["N", 0.0, 0.0, 0.1824], ["N", 0.1667, 0.3333, 0.1824], ["N", 0.3333, 0.6667, 0.1824], ["N", 0.3333, 0.1667, 0.1824], ["N", 0.5, 0.5, 0.1824], ["N", 0.6667, 0.8333, 0.1824], ["N", 0.5, 0.0, 0.1824], ["N", 0.6667, 0.3333, 0.1824], ["N", 0.8333, 0.6667, 0.1824], ["N", 0.8333, 0.1667, 0.1824], ["Ga", 0.0, 0.5, 0.2247], ["Ga", 0.1667, 0.8333, 0.2247], ["Ga", 0.0, 0.0, 0.2247], ["Ga", 0.1667, 0.3333, 0.2247], ["Ga", 0.3333, 0.6667, 0.2247], ["Ga", 0.3333, 0.1667, 0.2247], ["Ga", 0.5, 0.5, 0.2247], ["Ga", 0.6667, 0.8333, 0.2247], ["Ga", 0.5, 0.0, 0.2247], ["Ga", 0.6667, 0.3333, 0.2247], ["Ga", 0.8333, 0.6667, 0.2247], ["Ga", 0.8333, 0.1667, 0.2247], ["N", 0.1667, 0.6667, 0.2386], ["N", 0.3333, 1.0, 0.2386], ["N", 0.1667, 0.1667, 0.2386], ["N", 0.3333, 0.5, 0.2386], ["N", 0.5, 0.8333, 0.2386], ["N", 0.5, 0.3333, 0.2386], ["N", 0.6667, 0.6667, 0.2386], ["N", 0.8333, 1.0, 0.2386], ["N", 0.6667, 0.1667, 0.2386], ["N", 0.8333, 0.5, 0.2386], ["N", 0.0, 0.8333, 0.2386], ["N", 1.0, 0.3333, 0.2386], ["H", 0.3333, 1.0, 0.2606], ["H", 0.1667, 0.1667, 0.2606], ["H", 0.3333, 0.5, 0.2606], ["H", 0.5, 0.8333, 0.2606], ["H", 0.6667, 0.6667, 0.2606], ["H", 0.6667, 0.1667, 0.2606], ["H", 0.8333, 0.5, 0.2606], ["H", 0.0, 0.8333, 0.2606], ["H", 1.0, 0.3333, 0.2606], ["N", 0.3422, 0.2049, 0.8521], ["O", 0.9433, 0.4027, 0.8867], ["O", 0.185, 0.5058, 0.9123], ["Hf", 0.1756, 0.9734, 0.7819], ["Hf", 0.3494, 0.5308, 0.9362], ["Al", 0.3249, 0.6032, 0.773], ["Al", 0.5109, 0.2126, 0.8427], ["O", 0.7355, 0.8021, 0.8553], ["N", 0.2389, 0.8756, 0.8104], ["O", 0.3026, 0.113, 0.6439], ["Hf", 0.4445, 0.9334, 0.8192], ["Al", 0.3398, 0.6334, 0.8448], ["O", 0.4542, 0.811, 0.854], ["Al", 0.1392, 0.6835, 0.8197], ["N", 0.9507, 0.5714, 0.8149], ["O", 0.4839, 0.4883, 0.6456], ["O", 0.8137, 0.2759, 0.8385], ["Hf", 0.169, 0.1225, 0.6721], ["Al", 0.5769, 0.5515, 0.7821], ["N", 0.1614, 0.2961, 0.6483], ["O", 0.8325, 0.2066, 0.6506], ["O", 0.8759, 0.3414, 0.7772], ["N", 0.5527, 0.1451, 0.8051], ["N", 0.4, 0.5092, 0.8482], ["N", 0.3397, 0.1813, 0.761], ["Hf", 0.893, 0.1905, 0.8668], ["O", 0.3036, 0.2956, 0.9159], ["O", 0.6009, 0.5231, 0.9022], ["O", 0.5128, 0.2243, 0.9224], ["O", 0.1221, 0.4343, 0.6889], ["O", 0.9859, 0.1314, 0.6924], ["O", 0.1174, 0.2419, 0.8568], ["Al", 0.5248, 0.2407, 0.7758], ["O", 0.5066, 0.0225, 0.6481], ["Al", 0.6091, 0.8667, 0.7633], ["Al", 0.0068, 0.2752, 0.67], ["N", 0.6394, 0.3977, 0.8474], ["O", 0.37, 0.6881, 0.9616], ["Hf", 0.6437, 0.6608, 0.7207], ["Hf", 0.7637, 0.8543, 0.8133], ["N", 0.8739, 0.081, 0.8267], ["N", 0.6233, 0.2882, 0.6852], ["Al", 0.8732, 0.0133, 0.9367], ["Hf", 0.2, 0.1379, 0.8825], ["O", 0.6575, 0.637, 0.8144], ["Al", 0.6616, 0.1634, 0.668], ["N", 0.1746, 0.3469, 0.9592], ["O", 0.7185, 0.0487, 0.8837], ["O", 0.9765, 0.1601, 0.9098], ["Al", 0.4957, 0.3723, 0.9245], ["Hf", 0.8413, 0.8673, 0.6692], ["Al", 0.5377, 0.952, 0.8794], ["O", 0.8458, 0.6517, 0.867], ["N", 0.3249, 0.647, 0.6524], ["O", 0.5101, 0.7044, 0.917], ["O", 0.5923, 0.2142, 0.742], ["Hf", 0.3809, 0.035, 0.9359], ["N", 0.6179, 0.9166, 0.8024], ["N", 0.5116, 0.4983, 0.955], ["O", 0.6482, 0.0513, 0.6968], ["Hf", 0.9835, 0.6976, 0.6652], ["Hf", 0.7614, 0.1495, 0.8016], ["O", 0.8664, 0.3221, 0.7208], ["O", 0.8834, 0.5774, 0.7491], ["Al", 0.7056, 0.1562, 0.7289], ["N", 0.1698, 0.8438, 0.7497], ["O", 0.9886, 0.9363, 0.8036], ["O", 0.1615, 0.545, 0.7514], ["Hf", 0.8453, 0.4761, 0.8521], ["O", 0.5828, 0.4488, 0.7253], ["Al", 0.1961, 0.1974, 0.948], ["Hf", 0.6866, 0.6948, 0.9326], ["Hf", 0.5364, 0.8336, 0.6823], ["Al", 0.5144, 0.8449, 0.9421], ["O", 0.174, 0.6249, 0.8562], ["O", 0.4722, 0.6373, 0.6992], ["O", 0.0729, 0.2506, 0.7512], ["N", 0.7342, 0.8666, 0.7051], ["O", 0.6647, 0.8527, 0.6476], ["O", 0.9949, 0.9449, 0.7479], ["Hf", 0.7571, 0.4461, 0.7122], ["Hf", 0.3355, 0.4697, 0.6704], ["O", 0.8501, 0.6909, 0.9584], ["Hf", 0.4415, 0.2356, 0.7146], ["O", 0.1867, 0.2197, 0.8055], ["O", 0.9939, 0.0124, 0.6436], ["O", 0.2018, 0.9999, 0.9126], ["N", 0.8164, 0.6486, 0.698], ["Al", 0.2884, 0.3287, 0.8371], ["N", 0.6745, 0.7321, 0.7619], ["N", 0.6914, 0.8684, 0.9554], ["O", 0.8644, 0.1616, 0.9578], ["O", 0.3677, 0.8562, 0.6931], ["O", 0.0285, 0.8999, 0.6893], ["O", 0.1918, 0.8675, 0.9604], ["O", 0.9751, 0.4627, 0.9601], ["O", 0.3047, 0.059, 0.6948], ["Al", 0.1007, 0.5738, 0.8912], ["O", 0.4904, 0.053, 0.8573], ["O", 0.0926, 0.6694, 0.6988], ["O", 0.2851, 0.6508, 0.8081], ["N", 0.9935, 0.5381, 0.6476], ["O", 0.0597, 0.69, 0.9076], ["O", 0.4952, 0.9822, 0.9633], ["O", 0.3215, 0.1603, 0.9632], ["Al", 0.0064, 0.3752, 0.7487], ["O", 0.0303, 0.0357, 0.9579], ["Hf", 0.0082, 0.3396, 0.9354], ["Al", 0.8859, 0.8264, 0.8742], ["Al", 0.1496, 0.5834, 0.6698], ["Hf", 0.9851, 0.7763, 0.7296], ["O", 0.3116, 0.2989, 0.6965], ["Al", 0.8417, 0.4886, 0.7834], ["Hf", 0.9131, 0.0525, 0.7324], ["O", 0.4522, 0.9166, 0.913], ["O", 0.839, 0.7188, 0.642], ["Hf", 0.6103, 0.5624, 0.8568], ["O", 0.6473, 0.4273, 0.7815], ["O", 0.1806, 0.8379, 0.647], ["N", 0.874, 0.8523, 0.9131], ["O", 0.0343, 0.9796, 0.8604], ["Al", 0.0418, 0.0865, 0.8276], ["Al", 0.3349, 0.9681, 0.6664], ["N", 0.4266, 0.7746, 0.7526], ["Hf", 0.2594, 0.749, 0.7305], ["Al", 0.2523, 0.2912, 0.7698], ["N", 0.3856, 0.4758, 0.7745], ["N", 0.7531, 0.0576, 0.7541], ["Hf", 0.0299, 0.8129, 0.9321]]}, "structure_after_r2scan": {"lattice_angstrom": [[9.567, 5.524, 0.0], [-9.567, 5.524, 0.0], [0.0, 0.0, 46.23]], "sites_fractional": [["Ga", 0.9984, 0.5026, 0.6084], ["Ga", 0.1688, 0.8325, 0.6061], ["Ga", 0.999, 0.0009, 0.6049], ["Ga", 0.165, 0.3262, 0.6088], ["Ga", 0.3261, 0.6589, 0.6115], ["Ga", 0.3266, 0.1596, 0.6062], ["Ga", 0.4944, 0.4986, 0.6074], ["Ga", 0.6611, 0.833, 0.6073], ["Ga", 0.497, 0.998, 0.607], ["Ga", 0.6636, 0.335, 0.601], ["Ga", 0.8292, 0.6714, 0.6033], ["Ga", 0.8357, 0.1716, 0.6094], ["N", 0.1665, 0.6655, 0.5931], ["N", 0.3345, 0.9977, 0.5921], ["N", 0.1653, 0.1642, 0.5915], ["N", 0.3279, 0.4966, 0.5934], ["N", 0.4938, 0.8302, 0.5945], ["N", 0.4948, 0.33, 0.5933], ["N", 0.6596, 0.6667, 0.5925], ["N", 0.8285, 0.0021, 0.5938], ["N", 0.6665, 0.1671, 0.5944], ["N", 0.8296, 0.5016, 0.5925], ["N", 0.0028, 0.8349, 0.5919], ["N", 0.9987, 0.3344, 0.5943], ["Ga", 0.1678, 0.6665, 0.5515], ["Ga", 0.3333, 0.9993, 0.5505], ["Ga", 0.1666, 0.1674, 0.5503], ["Ga", 0.3316, 0.4999, 0.5517], ["Ga", 0.4977, 0.8313, 0.5518], ["Ga", 0.4977, 0.3332, 0.5503], ["Ga", 0.6646, 0.6668, 0.5505], ["Ga", 0.8324, 0.0005, 0.5512], ["Ga", 0.6671, 0.1651, 0.5506], ["Ga", 0.835, 0.5013, 0.55], ["Ga", 0.002, 0.8346, 0.5502], ["Ga", 0.0007, 0.3337, 0.5519], ["N", 0.0, 0.5, 0.5369], ["N", 0.1667, 0.8333, 0.5369], ["N", 0.0, 0.0, 0.5369], ["N", 0.1667, 0.3333, 0.5369], ["N", 0.3333, 0.6667, 0.5369], ["N", 0.3333, 0.1667, 0.5369], ["N", 0.5, 0.5, 0.5369], ["N", 0.6667, 0.8333, 0.5369], ["N", 0.5, 0.0, 0.5369], ["N", 0.6667, 0.3333, 0.5369], ["N", 0.8333, 0.6667, 0.5369], ["N", 0.8333, 0.1667, 0.5369], ["Ga", 0.0, 0.5, 0.4945], ["Ga", 0.1667, 0.8333, 0.4945], ["Ga", 0.0, 0.0, 0.4945], ["Ga", 0.1667, 0.3333, 0.4945], ["Ga", 0.3333, 0.6667, 0.4945], ["Ga", 0.3333, 0.1667, 0.4945], ["Ga", 0.5, 0.5, 0.4945], ["Ga", 0.6667, 0.8333, 0.4945], ["Ga", 0.5, 0.0, 0.4945], ["Ga", 0.6667, 0.3333, 0.4945], ["Ga", 0.8333, 0.6667, 0.4945], ["Ga", 0.8333, 0.1667, 0.4945], ["N", 0.1667, 0.6667, 0.4807], ["N", 0.3333, 1.0, 0.4807], ["N", 0.1667, 0.1667, 0.4807], ["N", 0.3333, 0.5, 0.4807], ["N", 0.5, 0.8333, 0.4807], ["N", 0.5, 0.3333, 0.4807], ["N", 0.6667, 0.6667, 0.4807], ["N", 0.8333, 1.0, 0.4807], ["N", 0.6667, 0.1667, 0.4807], ["N", 0.8333, 0.5, 0.4807], ["N", 0.0, 0.8333, 0.4807], ["N", 1.0, 0.3333, 0.4807], ["Ga", 0.1667, 0.6667, 0.4384], ["Ga", 0.3333, 1.0, 0.4384], ["Ga", 0.1667, 0.1667, 0.4384], ["Ga", 0.3333, 0.5, 0.4384], ["Ga", 0.5, 0.8333, 0.4384], ["Ga", 0.5, 0.3333, 0.4384], ["Ga", 0.6667, 0.6667, 0.4384], ["Ga", 0.8333, 1.0, 0.4384], ["Ga", 0.6667, 0.1667, 0.4384], ["Ga", 0.8333, 0.5, 0.4384], ["Ga", 0.0, 0.8333, 0.4384], ["Ga", 1.0, 0.3333, 0.4384], ["N", 0.0, 0.5, 0.4245], ["N", 0.1667, 0.8333, 0.4245], ["N", 0.0, 0.0, 0.4245], ["N", 0.1667, 0.3333, 0.4245], ["N", 0.3333, 0.6667, 0.4245], ["N", 0.3333, 0.1667, 0.4245], ["N", 0.5, 0.5, 0.4245], ["N", 0.6667, 0.8333, 0.4245], ["N", 0.5, 0.0, 0.4245], ["N", 0.6667, 0.3333, 0.4245], ["N", 0.8333, 0.6667, 0.4245], ["N", 0.8333, 0.1667, 0.4245], ["Ga", 0.0, 0.5, 0.3822], ["Ga", 0.1667, 0.8333, 0.3822], ["Ga", 0.0, 0.0, 0.3822], ["Ga", 0.1667, 0.3333, 0.3822], ["Ga", 0.3333, 0.6667, 0.3822], ["Ga", 0.3333, 0.1667, 0.3822], ["Ga", 0.5, 0.5, 0.3822], ["Ga", 0.6667, 0.8333, 0.3822], ["Ga", 0.5, 0.0, 0.3822], ["Ga", 0.6667, 0.3333, 0.3822], ["Ga", 0.8333, 0.6667, 0.3822], ["Ga", 0.8333, 0.1667, 0.3822], ["N", 0.1667, 0.6667, 0.3683], ["N", 0.3333, 1.0, 0.3683], ["N", 0.1667, 0.1667, 0.3683], ["N", 0.3333, 0.5, 0.3683], ["N", 0.5, 0.8333, 0.3683], ["N", 0.5, 0.3333, 0.3683], ["N", 0.6667, 0.6667, 0.3683], ["N", 0.8333, 1.0, 0.3683], ["N", 0.6667, 0.1667, 0.3683], ["N", 0.8333, 0.5, 0.3683], ["N", 0.0, 0.8333, 0.3683], ["N", 1.0, 0.3333, 0.3683], ["H", 0.3333, 1.0, 0.3463], ["H", 0.1667, 0.1667, 0.3463], ["H", 0.3333, 0.5, 0.3463], ["H", 0.5, 0.8333, 0.3463], ["H", 0.6667, 0.6667, 0.3463], ["H", 0.6667, 0.1667, 0.3463], ["H", 0.8333, 0.5, 0.3463], ["H", 0.0, 0.8333, 0.3463], ["H", 1.0, 0.3333, 0.3463], ["Ga", 0.9986, 0.4959, 0.9985], ["Ga", 0.1717, 0.8362, 0.9999], ["Ga", 0.0046, 0.0038, 0.9998], ["Ga", 0.1673, 0.3385, 0.0001], ["Ga", 0.3376, 0.6684, 0.0013], ["Ga", 0.3333, 0.1649, 0.0028], ["Ga", 0.5018, 0.4989, 0.9964], ["Ga", 0.672, 0.8386, 0.9969], ["Ga", 0.501, 0.9966, 0.0022], ["Ga", 0.6697, 0.3343, 0.0064], ["Ga", 0.8348, 0.67, 0.9989], ["Ga", 0.8395, 0.1658, 0.9979], ["N", 0.1661, 0.6651, 0.0128], ["N", 0.3364, 0.0002, 0.0154], ["N", 0.168, 0.17, 0.0146], ["N", 0.3379, 0.501, 0.0139], ["N", 0.5056, 0.8333, 0.0148], ["N", 0.5023, 0.3341, 0.014], ["N", 0.6671, 0.6677, 0.0123], ["N", 0.8372, 0.0009, 0.0135], ["N", 0.6719, 0.1673, 0.013], ["N", 0.8356, 0.5036, 0.0135], ["N", 0.0031, 0.8357, 0.0132], ["N", 0.9989, 0.3324, 0.0144], ["Ga", 0.1666, 0.6664, 0.0555], ["Ga", 0.3332, 0.9995, 0.0569], ["Ga", 0.1656, 0.1671, 0.0563], ["Ga", 0.3342, 0.4999, 0.0557], ["Ga", 0.5015, 0.8326, 0.0563], ["Ga", 0.4991, 0.3346, 0.0566], ["Ga", 0.6662, 0.6672, 0.0547], ["Ga", 0.8335, 0.9996, 0.0555], ["Ga", 0.6682, 0.1655, 0.0564], ["Ga", 0.8358, 0.5028, 0.0564], ["Ga", 0.0004, 0.8342, 0.0556], ["Ga", 0.9999, 0.3329, 0.0559], ["N", 0.0, 0.5, 0.07], ["N", 0.1667, 0.8333, 0.07], ["N", 0.0, 0.0, 0.07], ["N", 0.1667, 0.3333, 0.07], ["N", 0.3333, 0.6667, 0.07], ["N", 0.3333, 0.1667, 0.07], ["N", 0.5, 0.5, 0.07], ["N", 0.6667, 0.8333, 0.07], ["N", 0.5, 0.0, 0.07], ["N", 0.6667, 0.3333, 0.07], ["N", 0.8333, 0.6667, 0.07], ["N", 0.8333, 0.1667, 0.07], ["Ga", 0.0, 0.5, 0.1124], ["Ga", 0.1667, 0.8333, 0.1124], ["Ga", 0.0, 0.0, 0.1124], ["Ga", 0.1667, 0.3333, 0.1124], ["Ga", 0.3333, 0.6667, 0.1124], ["Ga", 0.3333, 0.1667, 0.1124], ["Ga", 0.5, 0.5, 0.1124], ["Ga", 0.6667, 0.8333, 0.1124], ["Ga", 0.5, 0.0, 0.1124], ["Ga", 0.6667, 0.3333, 0.1124], ["Ga", 0.8333, 0.6667, 0.1124], ["Ga", 0.8333, 0.1667, 0.1124], ["N", 0.1667, 0.6667, 0.1262], ["N", 0.3333, 1.0, 0.1262], ["N", 0.1667, 0.1667, 0.1262], ["N", 0.3333, 0.5, 0.1262], ["N", 0.5, 0.8333, 0.1262], ["N", 0.5, 0.3333, 0.1262], ["N", 0.6667, 0.6667, 0.1262], ["N", 0.8333, 1.0, 0.1262], ["N", 0.6667, 0.1667, 0.1262], ["N", 0.8333, 0.5, 0.1262], ["N", 0.0, 0.8333, 0.1262], ["N", 1.0, 0.3333, 0.1262], ["Ga", 0.1667, 0.6667, 0.1685], ["Ga", 0.3333, 1.0, 0.1685], ["Ga", 0.1667, 0.1667, 0.1685], ["Ga", 0.3333, 0.5, 0.1685], ["Ga", 0.5, 0.8333, 0.1685], ["Ga", 0.5, 0.3333, 0.1685], ["Ga", 0.6667, 0.6667, 0.1685], ["Ga", 0.8333, 1.0, 0.1685], ["Ga", 0.6667, 0.1667, 0.1685], ["Ga", 0.8333, 0.5, 0.1685], ["Ga", 0.0, 0.8333, 0.1685], ["Ga", 1.0, 0.3333, 0.1685], ["N", 0.0, 0.5, 0.1824], ["N", 0.1667, 0.8333, 0.1824], ["N", 0.0, 0.0, 0.1824], ["N", 0.1667, 0.3333, 0.1824], ["N", 0.3333, 0.6667, 0.1824], ["N", 0.3333, 0.1667, 0.1824], ["N", 0.5, 0.5, 0.1824], ["N", 0.6667, 0.8333, 0.1824], ["N", 0.5, 0.0, 0.1824], ["N", 0.6667, 0.3333, 0.1824], ["N", 0.8333, 0.6667, 0.1824], ["N", 0.8333, 0.1667, 0.1824], ["Ga", 0.0, 0.5, 0.2247], ["Ga", 0.1667, 0.8333, 0.2247], ["Ga", 0.0, 0.0, 0.2247], ["Ga", 0.1667, 0.3333, 0.2247], ["Ga", 0.3333, 0.6667, 0.2247], ["Ga", 0.3333, 0.1667, 0.2247], ["Ga", 0.5, 0.5, 0.2247], ["Ga", 0.6667, 0.8333, 0.2247], ["Ga", 0.5, 0.0, 0.2247], ["Ga", 0.6667, 0.3333, 0.2247], ["Ga", 0.8333, 0.6667, 0.2247], ["Ga", 0.8333, 0.1667, 0.2247], ["N", 0.1667, 0.6667, 0.2386], ["N", 0.3333, 1.0, 0.2386], ["N", 0.1667, 0.1667, 0.2386], ["N", 0.3333, 0.5, 0.2386], ["N", 0.5, 0.8333, 0.2386], ["N", 0.5, 0.3333, 0.2386], ["N", 0.6667, 0.6667, 0.2386], ["N", 0.8333, 1.0, 0.2386], ["N", 0.6667, 0.1667, 0.2386], ["N", 0.8333, 0.5, 0.2386], ["N", 0.0, 0.8333, 0.2386], ["N", 1.0, 0.3333, 0.2386], ["H", 0.3333, 1.0, 0.2606], ["H", 0.1667, 0.1667, 0.2606], ["H", 0.3333, 0.5, 0.2606], ["H", 0.5, 0.8333, 0.2606], ["H", 0.6667, 0.6667, 0.2606], ["H", 0.6667, 0.1667, 0.2606], ["H", 0.8333, 0.5, 0.2606], ["H", 0.0, 0.8333, 0.2606], ["H", 1.0, 0.3333, 0.2606], ["N", 0.3289, 0.1954, 0.8531], ["O", 0.9314, 0.3895, 0.8891], ["O", 0.1764, 0.4991, 0.9127], ["Hf", 0.1656, 0.9661, 0.7827], ["Hf", 0.3417, 0.5205, 0.935], ["Al", 0.3118, 0.5947, 0.774], ["Al", 0.4974, 0.2022, 0.8432], ["O", 0.7211, 0.7881, 0.8561], ["N", 0.2241, 0.866, 0.8111], ["O", 0.299, 0.1097, 0.6442], ["Hf", 0.4302, 0.9224, 0.8195], ["Al", 0.3238, 0.6221, 0.8455], ["O", 0.4381, 0.7996, 0.8546], ["Al", 0.1236, 0.6731, 0.8203], ["N", 0.9349, 0.5624, 0.8153], ["O", 0.4783, 0.483, 0.6461], ["O", 0.8019, 0.2654, 0.8398], ["Hf", 0.1641, 0.1146, 0.6728], ["Al", 0.5641, 0.5428, 0.7824], ["N", 0.1564, 0.2895, 0.6486], ["O", 0.8291, 0.2019, 0.6509], ["O", 0.8622, 0.3325, 0.7778], ["N", 0.5381, 0.1349, 0.8058], ["N", 0.385, 0.4987, 0.8497], ["N", 0.3303, 0.1758, 0.761], ["Hf", 0.8805, 0.178, 0.8671], ["O", 0.2966, 0.2891, 0.9165], ["O", 0.5869, 0.5143, 0.9029], ["O", 0.507, 0.2162, 0.9234], ["O", 0.1182, 0.4288, 0.689], ["O", 0.9801, 0.1246, 0.6932], ["O", 0.1039, 0.2329, 0.8573], ["Al", 0.5135, 0.2318, 0.7763], ["O", 0.5037, 0.0167, 0.6484], ["Al", 0.5975, 0.8592, 0.7647], ["Al", 0.0028, 0.2681, 0.6707], ["N", 0.6268, 0.3878, 0.8481], ["O", 0.3636, 0.6775, 0.9615], ["Hf", 0.6343, 0.6555, 0.7217], ["Hf", 0.7506, 0.8432, 0.8139], ["N", 0.8611, 0.0704, 0.8272], ["N", 0.6175, 0.2823, 0.6853], ["Al", 0.8646, 0.0039, 0.9368], ["Hf", 0.1854, 0.1292, 0.8829], ["O", 0.6403, 0.6254, 0.8151], ["Al", 0.658, 0.1585, 0.6685], ["N", 0.1679, 0.341, 0.9592], ["O", 0.7071, 0.0347, 0.8844], ["O", 0.9713, 0.1505, 0.9105], ["Al", 0.4873, 0.3628, 0.9251], ["Hf", 0.8358, 0.8576, 0.6705], ["Al", 0.5261, 0.9412, 0.8794], ["O", 0.8353, 0.6402, 0.8681], ["N", 0.3185, 0.64, 0.6524], ["O", 0.503, 0.6973, 0.9173], ["O", 0.5812, 0.2053, 0.7425], ["Hf", 0.372, 0.0262, 0.9355], ["N", 0.6076, 0.9089, 0.8037], ["N", 0.5062, 0.4905, 0.9557], ["O", 0.643, 0.0464, 0.6973], ["Hf", 0.9815, 0.6942, 0.6656], ["Hf", 0.748, 0.14, 0.8025], ["O", 0.8581, 0.315, 0.7214], ["O", 0.8721, 0.5702, 0.7491], ["Al", 0.6969, 0.1502, 0.7297], ["N", 0.1611, 0.8368, 0.7501], ["O", 0.9776, 0.9277, 0.8037], ["O", 0.1494, 0.5374, 0.7522], ["Hf", 0.832, 0.4656, 0.8526], ["O", 0.5768, 0.4443, 0.7244], ["Al", 0.1879, 0.1898, 0.9481], ["Hf", 0.6786, 0.6856, 0.9326], ["Hf", 0.5336, 0.8305, 0.6827], ["Al", 0.505, 0.8355, 0.942], ["O", 0.1566, 0.6124, 0.8567], ["O", 0.4642, 0.6327, 0.6998], ["O", 0.0609, 0.2435, 0.7523], ["N", 0.7249, 0.8596, 0.7054], ["O", 0.6614, 0.8458, 0.6479], ["O", 0.9856, 0.9386, 0.7479], ["Hf", 0.7508, 0.4426, 0.7116], ["Hf", 0.3308, 0.4641, 0.6713], ["O", 0.8438, 0.6858, 0.959], ["Hf", 0.4331, 0.2301, 0.7156], ["O", 0.176, 0.2109, 0.8061], ["O", 0.9876, 0.0049, 0.6442], ["O", 0.1924, 0.9942, 0.9131], ["N", 0.8119, 0.6472, 0.6974], ["Al", 0.2752, 0.3196, 0.8379], ["N", 0.6644, 0.7255, 0.7628], ["N", 0.6832, 0.8604, 0.9556], ["O", 0.8572, 0.1539, 0.9581], ["O", 0.363, 0.8501, 0.6937], ["O", 0.0263, 0.8951, 0.6895], ["O", 0.1839, 0.8607, 0.9606], ["O", 0.9641, 0.4515, 0.9606], ["O", 0.3013, 0.054, 0.6951], ["Al", 0.0873, 0.5627, 0.8918], ["O", 0.4793, 0.0438, 0.8579], ["O", 0.086, 0.6623, 0.6991], ["O", 0.269, 0.639, 0.809], ["N", 0.9896, 0.5338, 0.6476], ["O", 0.0504, 0.681, 0.9087], ["O", 0.4852, 0.9728, 0.9633], ["O", 0.3136, 0.1531, 0.9634], ["Al", 0.9945, 0.368, 0.7497], ["O", 0.0226, 0.0281, 0.9584], ["Hf", 0.9973, 0.3309, 0.9349], ["Al", 0.8736, 0.8148, 0.8743], ["Al", 0.1446, 0.5776, 0.6701], ["Hf", 0.9779, 0.7711, 0.7302], ["O", 0.3032, 0.2918, 0.697], ["Al", 0.828, 0.4802, 0.7835], ["Hf", 0.9048, 0.0486, 0.7334], ["O", 0.4407, 0.9058, 0.9132], ["O", 0.8369, 0.7133, 0.6419], ["Hf", 0.5951, 0.552, 0.8569], ["O", 0.6346, 0.4189, 0.7815], ["O", 0.1794, 0.8349, 0.6472], ["N", 0.8652, 0.8441, 0.9135], ["O", 0.0208, 0.9698, 0.8607], ["Al", 0.0294, 0.0763, 0.8277], ["Al", 0.3329, 0.9629, 0.6672], ["N", 0.4144, 0.7681, 0.7547], ["Hf", 0.2518, 0.7419, 0.7312], ["Al", 0.2422, 0.2842, 0.7705], ["N", 0.3741, 0.4686, 0.775], ["N", 0.7421, 0.0496, 0.7551], ["Hf", 0.0222, 0.8068, 0.9321]]}, "definitions": "The barrier for holes is the channel's valence edge less the insulator's, and that for electrons is the insulator's conduction edge less the channel's. By our own rule, the glass's valence edge passes over one filled level for every 20 anions, which in oxides usually puts it 0.2 to 0.7 eV under the highest, and with nitrogen can put it further. Its conduction edge passes over up to as many empty levels that are spread over fewer than ten atoms.", "run_times": ["r²SCAN and HSE06 on the channel's crystal (4 atoms): 11 s on 16 vCPUs (Intel Xeon).", "melt, quench and vibrations of the glass with PET-MAD, 6 runs (111 atoms): 2,237 to 5,123 s each on 4 vCPUs (AMD EPYC).", "r²SCAN relaxation of the glass in the DFT code, 6 runs (111 atoms): 168 to 415 s each on 16 vCPUs (AMD EPYC, Intel Xeon).", "levels of the glass in the DFT code, once with HSE06 and twice with dielectric-dependent PBE0, 6 runs (111 atoms): 306 to 1,129 s each on 16 vCPUs (AMD EPYC, Intel Xeon).", "melt and quench of the insulator on the channel with PET-MAD, 10 runs (297 atoms): 852 to 1,817 s each on 16 vCPUs (AMD EPYC, Intel Xeon).", "r²SCAN relaxation of the stack in the DFT code, 10 runs (387 atoms): 419 to 1,019 s each on 16 vCPUs (AMD EPYC, Intel Xeon)."]}